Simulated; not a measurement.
{"material": "amorphous SiO₂/largely crystalline HfO₂ with an oxide layer of 50% Ca and 50% Mg, at 10.9×10¹⁴ cations/cm²", "family": "thinner and thicker dipole layers between amorphous silica and largely crystalline hafnia", "design": {"dopant": "Ca", "codopant": "Mg", "share": 50, "cations": 12}, "added_cations_1e14_per_cm2": {"Ca": 5.44, "Mg": 5.44}, "method": "Learned potentials made this structure. NEP89 quenched the two films, and PET-MAD relaxed them, and then, with every mass set to 25 u, melted the middle of the stack at 5000 K, held it at 3200 K for 4.5 ps, cooled it to 1400 K in 9 ps and then to 100 K, and relaxed it. r²SCAN at 500 eV (PAW, Γ point, dipole correction) then relaxed it for up to 12 steps, towards 0.12 eV/Å. Atoms tagged 0 stayed where the potentials put them, and those tagged 2 moved as one body. The undoped stacks' and crystalline oxides' values were calculated beforehand in the DFT code, with the same PAW files. A threshold shift is the vacuum step of a blank, which is the same stack with a layer of HfO₂, less this stack's. The blank's layer has as many cations as this one. What HSE06 adds to the blank is taken from a blank with eight. No cell was tested for whether bonds still join the silica to the hafnia.", "check_against_measurements": "At this dose the method failed its check. With La, Al and Y, mean shifts from the blank were 0.37 V off, where predicting no shift gives 0.29, though the three came out in the measured order. From the stack with no layer, which wasn't the check's zero, they were 0.20 V off. The measured values were interpolated or scaled from other doses, and the other elements and quantities are unchecked at this one. No measured shift was compared for Ca. Measured with Mg alone, in other stacks: −0.2 V (Ritzenthaler et al., ICICDT 2015) and −0.5 V (Sato et al., VLSI Symposium 2008), both at unknown doses.", "limits": "There is no silicon channel, gate metal or fixed charge, and the layer was put at the interface by hand. The potentials have no explicit long-range electrostatics. PET-MAD's energies favour large dipoles more than r²SCAN's do, so it probably exaggerates differences between layers. The slab's free faces can set its gap. The melt's height is fixed by an assumed volume for each oxide, which the added thickness mostly repeats.", "note": "This is one small glass. Its step scatters from glass to glass by 0.6 to 1.2 V, depending on the layer, so only the mean of many is a prediction. A state's shares are as the DFT code divides it among the atoms, and another division would give other shares.", "zero_of_the_shifts": "The blank only adds HfO₂ to HfO₂, which should shift nothing, yet its vacuum step lies 0.41 ± 0.05 V from that of the stack with no layer, for an unknown cause. So the zero of these shifts is unsure by about that much, and those from the blank were mostly more negative than the measured ones.", "threshold_shift_of_all_cells_V": {"mean": -1.0, "standard_error": 0.08, "cells": 127, "mean_from_the_stack_with_no_layer": -0.579}, "r2SCAN": {"vacuum_step_hafnia_less_silica_eV": 0.107, "slab_gap_eV": 3.238, "highest_filled_state_shares": {"Si": 0.01, "O": 0.94, "Hf": 0.03, "Ca": 0.01, "Mg": 0.01}, "lowest_empty_state_shares": {"Si": 0.22, "O": 0.62, "Hf": 0.0, "Ca": 0.12, "Mg": 0.03}, "threshold_shift_V": -1.831, "largest_force_left_eV_per_angstrom": 0.721, "dopants": {"Ca": {"effective_coordination_number": 4.48, "oxygen_bond_angstrom": 2.334, "share_of_its_oxygens_on_Si": 0.64, "share_of_its_oxygens_on_Hf": 0.52}, "Mg": {"effective_coordination_number": 4.14, "oxygen_bond_angstrom": 2.034, "share_of_its_oxygens_on_Si": 0.52, "share_of_its_oxygens_on_Hf": 0.61}}, "Si_O_Si_bridges": 38, "oxygens_on_one_Si": 20, "O_O_bonds": 0}, "structure_from_the_learned_potentials": {"cell_angstrom": [10.5, 10.5, 29.0], "elements": "Si Si O O Si O O Si O Si Si Si O O O O Si Si O O O O Si O O O O O Si O Si O O O O O Si O Si O Si O O O O O O O O O Si O Si Si Si Si O Si O O O O O Si Si O O O O O O Si O O O O O O Hf O O O O O Hf O O Hf O Hf O O Hf O O O Hf Hf O Hf Hf O O Hf O O O O Hf Hf O Hf Hf Hf O O O O Hf O O O O O O O Hf O Hf Hf O O Hf O O O O Hf Hf Hf O Hf O O Ca Mg Mg O O O O Ca Ca O O O O O Ca Ca Ca O Mg Mg O O Mg Mg", "tags": "100111101110010111010010101001011010100111000111111010001110000100111010112212212112222221111121121222211212222121211112221111112122212121211122111111111111111111111111", "positions_angstrom": [[7.244, 3.006, 14.319], [10.06, 7.42, 6.177], [2.42, 7.739, 7.316], [3.817, 7.813, 9.497], [5.444, 7.897, 15.115], [0.56, 3.498, 9.309], [6.116, 6.352, 9.484], [6.4, 3.985, 6.724], [4.894, 7.118, 11.662], [1.107, 1.065, 11.779], [6.661, 2.47, 11.354], [7.18, 6.887, 5.871], [9.618, 8.591, 7.229], [2.137, 1.445, 12.901], [2.889, 2.609, 8.24], [0.823, 9.29, 9.659], [0.489, 3.687, 10.949], [7.216, 5.075, 9.375], [6.654, 5.325, 5.781], [10.059, 4.894, 11.534], [2.307, 5.9, 5.52], [6.117, 7.909, 5.14], [5.337, 7.621, 10.192], [0.992, 3.598, 6.714], [4.059, 4.289, 9.881], [8.722, 7.001, 5.311], [10.148, 7.553, 11.177], [6.251, 1.048, 8.288], [8.091, 9.01, 7.594], [3.052, 4.04, 15.062], [3.432, 8.661, 8.166], [1.958, 4.046, 11.489], [5.456, 1.013, 16.49], [0.709, 1.144, 8.161], [6.921, 3.924, 10.522], [4.889, 4.062, 7.293], [9.173, 6.239, 11.214], [2.571, 5.163, 7.994], [4.986, 8.916, 5.765], [2.14, 8.214, 11.781], [1.542, 0.105, 9.074], [5.637, 3.102, 14.325], [0.806, 8.001, 5.273], [0.138, 6.085, 6.938], [6.625, 2.439, 6.142], [5.786, 9.261, 10.168], [7.236, 1.092, 10.647], [8.045, 6.54, 12.314], [7.564, 2.667, 12.706], [8.579, 5.879, 9.739], [10.096, 7.839, 15.453], [2.778, 10.134, 8.158], [0.741, 8.746, 11.227], [1.266, 2.675, 8.049], [3.678, 4.028, 8.36], [6.469, 0.862, 6.663], [0.728, 6.834, 14.865], [0.577, 10.087, 17.461], [5.123, 2.226, 11.592], [7.447, 4.266, 7.923], [7.717, 10.283, 6.607], [4.834, 8.659, 7.372], [3.55, 8.438, 5.079], [6.735, 0.029, 9.551], [1.484, 5.181, 6.768], [7.299, 7.582, 7.357], [10.488, 2.225, 11.521], [7.984, 9.601, 9.08], [3.959, 8.576, 15.196], [5.354, 0.035, 5.738], [2.059, 0.949, 10.407], [2.321, 7.546, 5.701], [5.614, 5.998, 18.35], [0.13, 8.502, 16.904], [3.593, 4.305, 23.87], [6.038, 7.8, 23.918], [7.759, 0.631, 20.294], [6.358, 6.048, 22.106], [7.475, 0.8, 22.386], [8.365, 4.391, 17.222], [3.637, 6.044, 21.91], [10.066, 7.854, 19.823], [8.757, 6.807, 15.39], [8.892, 9.547, 21.909], [7.475, 4.299, 22.392], [8.846, 7.8, 23.867], [3.592, 0.8, 23.861], [2.226, 7.797, 22.387], [6.033, 0.795, 23.911], [4.366, 2.806, 15.941], [5.851, 4.043, 16.824], [5.551, 2.021, 19.155], [8.872, 9.453, 19.808], [4.794, 7.817, 19.97], [8.839, 0.802, 23.862], [3.233, 3.12, 17.889], [3.411, 9.437, 19.696], [10.14, 6.047, 23.495], [2.329, 7.811, 20.202], [2.226, 4.299, 22.392], [4.891, 9.546, 23.489], [6.357, 2.55, 22.104], [1.112, 9.548, 22.108], [3.955, 5.984, 19.69], [10.356, 10.438, 18.889], [6.037, 4.295, 23.921], [2.45, 4.273, 20.194], [8.885, 2.553, 21.909], [4.888, 6.046, 23.497], [2.223, 0.8, 22.39], [3.636, 2.556, 21.911], [8.941, 6.156, 19.72], [7.478, 7.797, 22.391], [3.73, 2.644, 19.788], [1.107, 6.047, 22.1], [0.177, 5.466, 19.151], [0.049, 0.66, 16.368], [7.533, 7.821, 20.29], [6.577, 3.788, 18.69], [8.844, 4.305, 23.867], [3.639, 9.545, 21.905], [1.106, 2.548, 22.1], [2.8, 0.82, 20.221], [4.933, 9.704, 18.36], [0.29, 2.68, 18.264], [5.379, 6.262, 14.88], [6.566, 0.678, 18.047], [6.286, 7.89, 16.485], [10.138, 9.547, 23.497], [1.471, 4.271, 18.165], [0.788, 7.796, 23.917], [0.782, 0.8, 23.919], [4.888, 2.548, 23.496], [2.659, 6.114, 18.044], [0.786, 4.296, 23.918], [7.887, 4.366, 20.149], [3.595, 7.798, 23.86], [6.301, 7.925, 18.586], [10.137, 2.548, 23.494], [7.121, 5.726, 16.392], [7.668, 9.485, 18.175], [9.593, 2.836, 16.641], [6.362, 9.546, 22.098], [8.885, 6.05, 21.909], [9.402, 2.168, 19.831], [1.079, 7.259, 18.783], [3.776, 10.289, 16.484], [7.775, 4.566, 14.567], [2.186, 9.769, 17.824], [9.542, 8.982, 14.428], [7.945, 2.14, 18.045], [2.806, 6.079, 10.783], [2.783, 6.143, 15.655], [8.043, 1.974, 15.258], [7.974, 6.707, 18.052], [0.473, 4.586, 16.507], [0.288, 10.154, 12.013], [6.204, 8.572, 13.848], [9.641, 0.736, 14.255], [6.101, 5.348, 12.945], [4.037, 9.084, 12.849], [10.424, 2.935, 14.711], [1.862, 2.535, 14.567], [10.031, 5.088, 14.845], [3.058, 1.332, 15.543], [5.022, 4.266, 20.025], [8.044, 7.917, 13.74], [3.416, 2.783, 11.108]]}, "structure_after_r2SCAN": {"cell_angstrom": [10.5, 10.5, 29.0], "elements": "Si Si O O Si O O Si O Si Si Si O O O O Si Si O O O O Si O O O O O Si O Si O O O O O Si O Si O Si O O O O O O O O O Si O Si Si Si Si O Si O O O O O Si Si O O O O O O Si O O O O O O Hf O O O O O Hf O O Hf O Hf O O Hf O O O Hf Hf O Hf Hf O O Hf O O O O Hf Hf O Hf Hf Hf O O O O Hf O O O O O O O Hf O Hf Hf O O Hf O O O O Hf Hf Hf O Hf O O Ca Mg Mg O O O O Ca Ca O O O O O Ca Ca Ca O Mg Mg O O Mg Mg", "tags": "100111101110010111010010101001011010100111000111111010001110000100111010112212212112222221111121121222211212222121211112221111112122212121211122111111111111111111111111", "positions_angstrom": [[7.326, 2.839, 14.196], [10.06, 7.42, 6.177], [2.42, 7.739, 7.316], [3.824, 7.793, 9.475], [5.468, 7.755, 15.106], [0.56, 3.52, 9.285], [6.131, 6.343, 9.48], [6.4, 3.985, 6.724], [4.904, 7.126, 11.655], [1.222, 1.132, 11.754], [6.756, 2.467, 11.299], [7.18, 6.887, 5.871], [9.618, 8.591, 7.229], [2.309, 1.613, 12.787], [2.889, 2.609, 8.24], [0.82, 9.31, 9.68], [0.494, 3.724, 10.926], [7.272, 5.107, 9.359], [6.654, 5.325, 5.781], [10.015, 4.903, 11.46], [2.307, 5.9, 5.52], [6.117, 7.909, 5.14], [5.339, 7.61, 10.184], [0.992, 3.598, 6.714], [4.053, 4.309, 9.881], [8.722, 7.001, 5.311], [10.188, 7.578, 11.189], [6.251, 1.048, 8.288], [8.091, 9.01, 7.594], [3.345, 3.933, 14.822], [3.432, 8.661, 8.166], [1.941, 4.132, 11.476], [5.476, 0.9, 16.537], [0.709, 1.144, 8.161], [7.068, 3.935, 10.498], [4.889, 4.062, 7.293], [9.185, 6.279, 11.16], [2.571, 5.163, 7.994], [4.986, 8.916, 5.765], [2.188, 8.225, 11.774], [1.548, 0.114, 9.078], [5.733, 2.775, 14.294], [0.806, 8.001, 5.273], [0.138, 6.085, 6.938], [6.625, 2.439, 6.142], [5.784, 9.245, 10.127], [7.231, 1.055, 10.61], [8.001, 6.577, 12.192], [7.702, 2.506, 12.607], [8.622, 5.96, 9.654], [10.106, 7.723, 15.318], [2.778, 10.134, 8.158], [0.787, 8.773, 11.254], [1.266, 2.675, 8.049], [3.678, 4.028, 8.36], [6.469, 0.862, 6.663], [0.707, 6.657, 14.818], [0.498, 9.904, 17.398], [5.216, 2.412, 11.58], [7.447, 4.266, 7.923], [7.717, 10.283, 6.607], [4.834, 8.659, 7.372], [3.55, 8.438, 5.079], [6.725, 0.004, 9.53], [1.484, 5.181, 6.768], [7.299, 7.582, 7.357], [10.556, 2.239, 11.485], [7.994, 9.595, 9.073], [3.963, 8.387, 15.19], [5.354, 0.035, 5.738], [2.11, 0.948, 10.371], [2.321, 7.546, 5.701], [5.258, 5.828, 18.514], [0.065, 8.346, 16.808], [3.445, 4.142, 23.868], [5.89, 7.637, 23.916], [7.634, 0.514, 20.228], [6.21, 5.885, 22.104], [7.327, 0.637, 22.384], [8.836, 4.33, 16.518], [3.489, 5.882, 21.908], [9.916, 7.686, 19.718], [8.714, 6.804, 15.298], [8.744, 9.384, 21.907], [7.328, 4.136, 22.39], [8.698, 7.637, 23.864], [3.444, 0.638, 23.859], [2.079, 7.634, 22.385], [5.886, 0.632, 23.909], [4.479, 2.67, 15.893], [5.998, 4.009, 16.792], [5.474, 1.991, 19.164], [8.745, 9.307, 19.786], [4.647, 7.718, 19.997], [8.692, 0.639, 23.86], [3.284, 3.078, 17.878], [3.285, 9.293, 19.677], [9.992, 5.884, 23.493], [2.179, 7.646, 20.192], [2.079, 4.136, 22.39], [4.744, 9.382, 23.487], [6.209, 2.387, 22.101], [0.964, 9.385, 22.106], [3.707, 5.89, 19.776], [10.198, 10.248, 18.781], [5.889, 4.132, 23.919], [2.282, 4.084, 20.197], [8.738, 2.39, 21.907], [4.741, 5.883, 23.495], [2.076, 0.637, 22.388], [3.488, 2.393, 21.909], [8.832, 5.984, 19.754], [7.33, 7.634, 22.389], [3.627, 2.486, 19.811], [0.96, 5.884, 22.098], [-0.016, 5.27, 19.007], [0.031, 0.458, 16.267], [7.42, 7.636, 20.249], [6.273, 3.9, 18.81], [8.696, 4.142, 23.865], [3.492, 9.382, 21.903], [0.959, 2.385, 22.098], [2.686, 0.672, 20.208], [4.828, 9.59, 18.37], [0.21, 2.521, 18.22], [5.572, 6.167, 14.683], [6.558, 0.627, 18.136], [6.203, 7.606, 16.53], [9.991, 9.384, 23.494], [1.43, 4.082, 18.153], [0.64, 7.632, 23.915], [0.635, 0.637, 23.917], [4.741, 2.385, 23.494], [2.499, 5.99, 18.086], [0.639, 4.133, 23.916], [7.743, 4.182, 20.156], [3.448, 7.636, 23.858], [6.131, 7.712, 18.599], [9.99, 2.385, 23.492], [7.232, 5.514, 16.135], [7.513, 9.287, 18.19], [9.599, 2.523, 16.518], [6.215, 9.383, 22.096], [8.738, 5.887, 21.907], [9.208, 2.175, 19.777], [0.944, 7.084, 18.725], [3.778, 10.186, 16.527], [7.724, 4.44, 14.286], [2.092, 9.615, 17.802], [9.641, 8.854, 14.244], [7.891, 2.131, 17.924], [2.819, 6.108, 10.814], [2.681, 5.862, 15.711], [8.102, 1.791, 15.139], [7.674, 6.113, 18.104], [1.014, 4.321, 16.278], [0.432, 10.211, 12.055], [6.224, 8.598, 13.932], [9.686, 0.592, 14.1], [6.142, 5.224, 12.772], [4.075, 9.012, 12.939], [10.472, 2.719, 14.615], [1.928, 2.56, 14.612], [10.099, 4.892, 14.962], [3.079, 1.255, 15.554], [4.823, 4.145, 20.208], [8.016, 7.874, 13.676], [3.439, 2.866, 11.355]]}, "run_times": ["melt and quench of 2 cells with the learned potential PET-MAD, 64 runs (168 atoms): 3,122 to 6,261 s each on 4 vCPUs (AMD EPYC, Intel Xeon).", "r²SCAN relaxation, 127 runs (168 atoms): 114 to 1,164 s each on 16 vCPUs (AMD EPYC, Intel Xeon).", "HSE06 single point, 4 runs (168 atoms): 612 to 856 s each on 16 vCPUs (AMD EPYC, Intel Xeon)."]}